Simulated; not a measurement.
{"formula": "K2SnO2", "space_group": "P2_12_12_1", "property": "electronic permittivity and Born charges", "method": {"name": "HSE06 perturbation theory, with the ions held, on the structure from r²SCAN", "program": "dft", "known_error": "In our tests of HSE06 on 19 crystals without moments, the electronic permittivity was typically 2% from the measured one, and at worst 35% too low."}, "notes": ["The indices and the reflectance, at normal incidence, hold well below the gap and above the vibrations, and the polarisability is by Clausius and Mossotti's relation. A single permittivity is a mean over directions, and the single index and the reflectance follow from the mean electronic permittivity. The principal indices are listed lowest first, and the birefringence is their spread.", "Tensors have x along a and y in the plane of a and b, and a Born tensor is that of the atom at its site's listed position, with a row for each direction of the field. An element's sites are numbered in the structure's order.", "The structure's stability wasn't tested in HSE06.", "The values leave out spin–orbit coupling.", "The remaining notes are on the crystal's structure and ground state.", "The gap in r²SCAN is typically 20 to 30% too narrow, by our tests."], "caution": "Some of these results are doubtful; see the notes after them.", "structure": {"cell": {"a": 5.574, "b": 7.226, "c": 10.799}, "sites": [["K", "4a", -0.0007, 0.1367, 0.2372], ["K", "4a", 0.0068, 0.1129, 0.9176], ["Sn", "4a", 0.0092, 0.608, 0.94], ["O", "4a", 0.0132, 0.4091, 0.0694], ["O", "4a", 0.1308, 0.3159, 0.4487]], "relaxed_in": "r²SCAN", "starting_structure": "a calculated one from the Materials Cloud three-dimensional crystals database, as copied in the data set Massive Atomic Diversity"}, "values": {"electronic_permittivity": 3.41, "refractive_index": 1.85, "principal_refractive_indices": [1.824, 1.846, 1.868], "birefringence": 0.044, "reflectance_below_the_gap": 0.088, "electronic_polarisability_Å3_per_formula_unit": 11.6, "electronic_permittivity_tensor": [[3.41, 0, 0], [0, 3.49, 0], [0, 0, 3.33]], "born_charges_e": [{"site": "K1", "mean": 1.22, "tensor": [[1.06, 0.01, 0.01], [0.04, 1.17, 0.04], [0.07, 0.04, 1.43]]}, {"site": "K2", "mean": 1.13, "tensor": [[1.17, 0, 0.02], [0.04, 1.35, -0.02], [-0.01, 0, 0.89]]}, {"site": "Sn", "mean": 1.76, "tensor": [[2.22, -0.18, -0.29], [0.26, 1.63, -0.07], [0.16, -0.01, 1.44]]}, {"site": "O1", "mean": -1.98, "tensor": [[-1.45, -0.01, 0.03], [0.06, -2.28, 0.96], [-0.14, 0.46, -2.2]]}, {"site": "O2", "mean": -2.14, "tensor": [[-3.0, -1.03, 0.83], [-0.83, -1.86, 0.83], [0.23, 0.41, -1.56]]}]}, "ground_state": {"method": "r²SCAN", "program": "dft", "energy_above_hull_meV_per_atom": 0, "magnetic_order": "none"}, "notes_on_the_results": {"notes": ["Those differ slightly, which adds to the error of any difference between the runs, and can by itself fail a check.", "The field's k-mesh was a little too coarse. So HSE06's response is corrected by two thirds of the change that r²SCAN shows from that mesh to a converged one, since HSE06's electronic permittivity changed by about that share in our tests. Uncorrected, the mean electronic permittivity is 3.38."]}, "run_times": {"this_property": ["HSE06 single point (20 atoms, 12 k-points): 19 s on 16 vCPUs (AMD EPYC).", "HSE06 DFPT permittivity and Born charges with their ground state (20 atoms, 12 k-points): 12 min on 32 vCPUs (Intel Xeon).", "r²SCAN DFPT permittivity and Born charges with their ground state (20 atoms, 12 k-points): 71 s on 16 vCPUs (AMD EPYC).", "r²SCAN DFPT permittivity and Born charges with their ground state (20 atoms, 36 k-points, further k-points of its own for the field's response): 23 s on 16 vCPUs (AMD EPYC).", "Together these used 6.7 vCPU-hours."]}}